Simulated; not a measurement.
{"formula": "YSiO2N", "space_group": "Cmcm", "property": "refractive index and optical absorption", "method": {"name": "r²SCAN by independent particles, moved to HSE06's gap, without excitons, local fields, phonons or spin–orbit coupling", "program": "dft", "known_error": "In our tests on 54 crystals with direct gaps over 1.2 eV, it missed the refractive index measured below the gap by 3% on average, while Abbe numbers were about a quarter too high, and absorption near the edge was often only half the measured."}, "notes": ["The remaining notes are on the crystal's structure and ground state.", "The gap in r²SCAN is typically 20 to 30% too narrow, by our tests."], "structure": {"cell": {"a": 12.176, "b": 6.983, "c": 9.139}, "sites": [["Y", "4a", 0, 0, 0], ["Y", "8e", 0.3253, 0, 0], ["Si", "4c", 0, 0.4146, 0.25], ["Si", "8g", 0.1228, 0.7866, 0.25], ["O", "8f", 0, 0.3027, 0.0913], ["O", "16h", 0.1801, 0.155, 0.5945], ["N", "4c", 0, 0.9009, 0.25], ["N", "8g", 0.1186, 0.5437, 0.25]], "relaxed_in": "r²SCAN", "starting_structure": "a calculated one from the Open Quantum Materials Database"}, "values": {"refractive_index_at_long_wavelengths": 1.86, "electronic_permittivity": 3.45, "refractive_index_at_589_nm": 1.88, "refractive_index_at_589_nm_by_polarisation": {"along a": 1.85, "along b": 1.85, "along c": 1.94}, "birefringence_at_long_wavelengths": 0.086, "birefringence_at_589_nm": 0.092, "abbe_number": 48, "onset_of_direct_absorption_at_1_per_μm_eV": 6.2, "onset_above_band_gap_eV": 0.62, "onset_of_direct_absorption_at_10_per_μm_eV": 6.62, "direct_absorption_at_589_nm_per_μm": 0, "efficiency_of_an_ideal_solar_cell_0.5_μm_thick_by_direct_absorption_percent": 0.0}, "ground_state": {"method": "r²SCAN", "program": "dft", "energy_above_hull_meV_per_atom": 3, "magnetic_order": "none"}, "notes_on_the_results": {"notes": ["Every transition is moved up by 0.98 eV, which makes the least direct gap 5.57 eV, as in HSE06. That is also its band gap.", "The transition across r²SCAN's least direct gap, at Γ, is weak: its Kane energy 2|p|²/m is 0.02 eV, as a mean over polarisations (0.00 along a, 0.00 along b and 0.05 along c). The first transition at that point whose mean Kane energy is 1 eV or more lies 1.07 eV higher.", "Direct absorption that is under 1 per μm, but can still matter in a thick piece, begins at the least direct gap of 5.57 eV.", "Some polarisation reaches 1 per μm at 6.14 eV, and at 6.31 eV all of them do, a spread of 0.17 eV. By axis, it is first reached at 6.31 eV along a, 6.20 eV along b and 6.14 eV along c.", "Up to 13 eV, the mean ε₂, smoothed by 0.1 eV, has a peak of 5.9 at 9.6 eV.", "The onsets share the error of HSE06's gap. In our tests on crystals other than halides to which it gave 4 to 6 eV, HSE06 missed 14 measured band gaps by 0.4 eV on average, nearly always too narrow, and 28 edges of absorption by as much, either way."]}, "run_times": {"this_property": ["HSE06 single point with band energies (30 atoms, 18 k-points, bands at 4 k-points): 27 s on 16 vCPUs (AMD EPYC).", "r²SCAN single point with independent-particle optics, 2 runs (30 atoms, 48 k-points): 32 s (1 k-point for the optics, 85 empty bands) and 12 min (116 empty bands, k·p interpolation between the k-points) on 4 vCPUs (AMD EPYC).", "Together these used 58 vCPU-minutes."]}}